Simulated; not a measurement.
{"formula": "Ba3TeO6", "space_group": "Fm-3m", "property": "spin–orbit splittings at the band edges", "method": {"name": "r²SCAN with spin–orbit coupling", "program": "dft", "known_error": "In our tests on 11 semiconductors with no atom heavier than tellurium, r²SCAN's split-off energies were typically 5% under the measured ones (in Carrier and Wei, arXiv:cond-mat/0403409), while its gaps are usually too narrow, and its spin splittings have had only one test against measurement (Sakano et al., arXiv:1205.3005)."}, "notes": ["The bands, and so the gap, were made self-consistent with spin–orbit coupling, with no atom moved.", "The crystal has an inversion, which with time reversal keeps every level twofold, so no band's spins are split.", "The remaining notes are on the crystal's structure and ground state.", "The gap in r²SCAN is typically 20 to 30% too narrow, by our tests."], "caution": "The crystal's structure or ground state is in some doubt; see the notes after the results.", "structure": {"cell": {"a": 8.836}, "sites": [["Ba", "4a", 0, 0, 0], ["Ba", "8c", 0.25, 0.25, 0.25], ["Te", "4b", 0.5, 0.5, 0.5], ["O", "24e", 0.2819, 0, 0]], "relaxed_in": "r²SCAN", "starting_structure": "a calculated one from the Open Quantum Materials Database"}, "values": {"r²SCAN_gap_without_the_coupling_eV": 4.43, "r²SCAN_gap_with_the_coupling_eV": 4.43, "valence_top_at": "Γ", "conduction_bottom_at": "Γ", "valence_split_off_energy_eV": 0.018, "valence_spin_splitting_meV": 0, "valence_spin_splitting_coefficient_α_eV_Å": 0, "conduction_spin_splitting_meV": 0, "conduction_spin_splitting_coefficient_α_eV_Å": 0}, "ground_state": {"method": "r²SCAN", "program": "dft", "energy_above_hull_meV_per_atom": 56, "magnetic_order": "none"}, "notes_on_the_results": {"notes": ["Without the coupling, the valence edge at Γ is a threefold level. With it, the edge there is fourfold, counting spins, and a twofold level lies 18 meV lower, which is the split-off energy.", "Without the coupling, the conduction edge isn't a threefold level that lies clear of the other bands, so it gets no split-off energy.", "The remaining notes are on the crystal's structure and ground state.", "The crystal lies 56 meV per atom above another structure of this formula, one built by analogy with a form of Sr₃TeO₆, in space group P-1."]}, "run_times": {"this_property": ["r²SCAN+SOC single point with band energies (10 atoms, 4×4×4 k-mesh, with a search for the band edges over many further k-points): 4 s on 16 vCPUs (AMD EPYC)."]}}